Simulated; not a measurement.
{"formula": "MgInTiCl6", "space_group": "Cc", "property": "magnetic ordering temperature, exchange couplings and magnons", "method": {"name": "r²SCAN+U+rVV10 (U = 1.4 eV on Ti) fit to collinear orders' energies, with a classical Monte Carlo", "program": "The DFT code and UppASD 6.0.2", "known_error": "On oxides and fluorides with a U it was mostly too low, and came within a quarter of the measured ordering temperature for 7 of 9 in our first test but only 1 of 11 in a second, where it gave 0.1 to 2 times the measured one, and it was far too high for a ferromagnetic iodide."}, "notes": ["These values belong to the calculated collinear order, which may well not be the real one, and another order would have others.", "The couplings are from the energies of collinear orders, with the relaxed crystal held. 14 runs were made, in cells of up to 36 atoms. The k-meshes have 12 to 24 points.", "The Curie–Weiss temperature is much rougher than an ordering temperature, and can have the wrong sign where couplings compete.", "With the same couplings, quantum spins S would have mean-field and Curie–Weiss temperatures (S + 1)/S times as large as these classical ones.", "With a U the couplings and magnons may still be too strong. Classical spins order too low, which can hide that in the temperature.", "The remaining notes are on the crystal's structure and ground state.", "In our tests on five chlorides and bromides, the gap in r²SCAN with a U was up to 1.5 eV too narrow.", "r²SCAN+U+rVV10 can choose the wrong magnetic order, or give one to a crystal that really has none.", "A U can give moments to a compound with one d electron that really has none, as it does the metal SrVO₃, and VO₂, whose ions really pair.", "With a U, an order of the d orbitals can distort a crystal far more than it really does."], "caution": "Some of these results are doubtful; see the notes after them.", "values": {"curie_temperature_K": null}, "structure": {"cell": {"a": 6.425, "b": 11.122, "c": 13.59, "beta": 90.03}, "sites": [["Mg", "4a", 0, 0.1651, 0], ["In", "4a", 0.0072, 0.4997, 0.75], ["Ti", "4a", 0.0037, 0.1674, 0.5], ["Cl", "4a", 0.1318, 0.0048, 0.3974], ["Cl", "4a", 0.1872, 0.3121, 0.3948], ["Cl", "4a", 0.1931, 0.3146, 0.8975], ["Cl", "4a", 0.312, 0.1844, 0.6031], ["Cl", "4a", 0.3219, 0.1868, 0.1022], ["Cl", "4a", 0.3783, 0.4971, 0.1052]], "relaxed_in": "r²SCAN+U+rVV10 (U = 1.4 eV on Ti)", "starting_structure": "a calculated one from the Alexandria database"}, "ground_state": {"method": "r²SCAN+U+rVV10", "program": "dft", "energy_above_hull_meV_per_atom": 19, "magnetic_order": "ferromagnetic", "kind_of_order_is_decided_in_this_method": false}, "notes_on_the_results": {"notes": ["The fit is too poor for any of the figures below to be given as a value. Such a misfit comes from couplings of more than two spins, from orbitals that are filled differently in different orders, or from longer couplings than could be fitted.", "They are fitted to E = −Σ J e·e over pairs of unit vectors, so a positive J favours parallel spins. There are 6 couplings, out to 7.7 Å, which take in those of longer bonds. Of the couplings, 4 are too small to tell from none, and taken as none. The fit misses the energies by 0.03 meV per spin, where those energies span 0.20 meV per spin. The spins are Ti 1.0 μB, by the orders' net moments.", "The chief couplings in meV, each with the first atom's number of such neighbours: Ti–Ti +0.07 (2 at 6.42 Å), +0.04 (2 at 7.75 Å).", "All of one atom's couplings add up to: Ti +0.21 meV.", "In the model this order is stable against every small turn, so no spiral, canting or other order lies lower.", "In a classical Monte Carlo (UppASD) it orders at 0.33 K, against 0.82 K in mean field. In one direction its order has next to no stiffness, since its layers or chains are hardly coupled or since couplings cancel, and a lone layer or chain of such spins never quite orders. So the Monte Carlo's figure is only an estimate: the temperature at which the order spreads across the finite sample that was simulated, or across one of its layers. Whether and where the real crystal orders would depend on its anisotropy and on quantum fluctuations, which are left out. The Curie–Weiss temperature is +0.82 K for these classical spins.", "Magnons, by UppASD's linear spin-wave theory without anisotropy: their band is 0.84 meV wide, and some spins twist almost freely, at least in one direction, so no stiffness is given for the long waves.", "The remaining notes are on the crystal's structure and ground state.", "The crystal's relaxation began in space group P-31c with 18 atoms in the primitive cell, and didn't keep that symmetry.", "The magnetic order is undecided, since the lowest states are too close to rank with confidence.", "The gap depends on the order: in r²SCAN+U+rVV10 and on the same k-points, another state, with opposed spins and no net moment, has a gap that is 0.14 eV wider."]}, "run_times": {"this_property": ["r²SCAN+U+rVV10 single point, 14 runs (spin-polarised): from 13 s to 76 s (both of those: 36 atoms, 12 k-points) on 16 vCPUs, summing to 7.9 min.", "UppASD, classical Heisenberg Monte Carlo temperature scan with the model's ground state and spin waves (2 spins and 4 couplings per cell, supercells of some thousands of spins): 18 s on 16 vCPUs (Intel Xeon).", "Together these used 2.2 vCPU-hours."]}}